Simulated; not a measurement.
{"formula": "C6H12O4", "space_group": "P2/c", "property": "spin–orbit splittings at the band edges", "method": {"name": "r²SCAN with spin–orbit coupling", "program": "dft", "known_error": "In our tests on 11 semiconductors with no atom heavier than tellurium, r²SCAN's split-off energies were typically 5% under the measured ones (in Carrier and Wei, arXiv:cond-mat/0403409), while its gaps are usually too narrow, and its spin splittings have had only one test against measurement (Sakano et al., arXiv:1205.3005)."}, "notes": ["The bands, and so the gap, were made self-consistent with spin–orbit coupling, with no atom moved.", "The crystal has an inversion, which with time reversal keeps every level twofold, so no band's spins are split.", "Coordinates of k are in the reciprocal axes of the conventional cell.", "The remaining notes are on the crystal's structure and ground state.", "In a crystal of molecules, the gap in r²SCAN+rVV10 was typically 35 to 45% narrower than by G₀W₀ in our tests."], "structure": {"cell": {"a": 5.782, "b": 5.79, "c": 10.318, "beta": 94.59}, "sites": [["C", "4g", 0.1647, 0.1662, 0.4849], ["C", "4g", 0.2483, 0.2291, 0.6228], ["C", "4g", 0.2837, 0.2995, 0.3832], ["H", "4g", 0.1603, 0.13, 0.6935], ["H", "4g", 0.2163, 0.4123, 0.6376], ["H", "4g", 0.2188, 0.2459, 0.2857], ["H", "4g", 0.2511, 0.4833, 0.3957], ["H", "4g", 0.4341, 0.1961, 0.6367], ["H", "4g", 0.47, 0.2678, 0.3971], ["O", "4g", 0.0772, 0.2108, 0.044], ["O", "4g", 0.2044, 0.0712, 0.9557]], "relaxed_in": "r²SCAN+rVV10", "starting_structure": "a measured one from the Crystallography Open Database"}, "values": {"r²SCAN_gap_without_the_coupling_eV": 5.08, "r²SCAN_gap_with_the_coupling_eV": 5.08, "valence_top_at": "zone-boundary point k = (0.5, 0, 0)", "conduction_bottom_at": "near k = (0.17, 0.17, −0.33)", "valence_spin_splitting_meV": 0, "valence_spin_splitting_coefficient_α_eV_Å": 0, "conduction_spin_splitting_meV": 0, "conduction_spin_splitting_coefficient_α_eV_Å": 0}, "ground_state": {"method": "r²SCAN+rVV10", "program": "dft", "energy_above_hull_meV_per_atom": 382, "magnetic_order": "none"}, "notes_on_the_results": {"notes": ["Without the coupling, neither edge is a threefold level that lies clear of the other bands, so no split-off energy is given.", "The remaining notes are on the crystal's structure and ground state.", "Its volume ends 7% smaller than in the measured structure from which it began. The calculation leaves out thermal and zero-point expansion.", "Another structure of this formula, a measured one (COD 5000204) in space group P2_1/c, made of separate C₃H₆O₂ molecules, lies 292 meV per atom below the crystal."]}, "run_times": {"this_property": ["r²SCAN single point, 2 runs (44 atoms): 9 s (36 k-points) and 10 s (120 k-points) on 16 vCPUs (Intel Xeon).", "r²SCAN single point with band energies, 2 runs (44 atoms, 36 k-points): 6 s (bands at 85 k-points) and 10 s (bands at 56 k-points) on 16 vCPUs.", "r²SCAN+SOC single point with band energies (44 atoms, 36 k-points, with a search for the band edges over many further k-points): 22 s on 16 vCPUs (Intel Xeon).", "Together these used 15 vCPU-minutes."]}}